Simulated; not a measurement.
{"formula": "LaAgIn", "space_group": "P-6m2", "property": "relaxed structure and formation energy", "method": {"name": "r²SCAN", "program": "dft", "known_error": "On alloys and other crystals with few anions or none in our tests, it missed measured formation enthalpies by 0.05 eV per atom and volumes by 1.5% on average. Its competing phases and elements may have used any of our builds. Put on one zero, their energies agreed within 0.13 meV per atom in nine of ten, but about one magnetic run in fifty ended in another state."}, "notes": ["A learned potential took the relaxation's first steps, and DFT finished it. No distortion of lower symmetry was looked for, except any that an order of spins or orbitals brings, so the crystal may be unstable against one.", "The hull is built from a list of measured and predicted phases of these elements, in the same method. Most of those were relaxed by a learned potential and then loosely by DFT, which in a few left the potential's cell as it was.", "In our tests the cohesive energies of 22 transition metals missed by 0.4 eV per atom on average, and a compound carries its elements' errors in proportion.", "The states at the Fermi level are averaged over about 0.1 eV.", "The formation energy is relative to double hcp La, fcc Ag and tetragonal In."], "caution": "Some of these results are doubtful; see the notes after them.", "values": {"formation_energy_eV_per_atom": -0.525, "energy_above_hull_meV_per_atom": 21, "cohesive_energy_eV_per_atom": 3.59, "band_gap_eV": 0.0, "states_at_fermi_level_per_eV_per_atom": 0.58, "unenhanced_sommerfeld_coefficient_mJ_per_K2_per_mol_of_atoms": 1.36, "density_g_per_cm3": 7.53, "volume_Å3_per_atom": 26.57, "magnetic_order": "ferromagnetic", "kind_of_order_is_decided_in_this_method": false, "dimensions_of_bonding": 3, "is_polar": false, "nearest_neighbours_Å": {"Ag–In": 2.85, "La–In": 3.42}, "neighbours": {"La": "6 In at 3.42 Å, 6 Ag at 3.42 Å and 2 La at 3.77 Å", "Ag": "3 In at 2.85 Å and 6 La at 3.42 Å", "In": "3 Ag at 2.85 Å and 6 La at 3.42 Å"}, "shortest_distances_of_other_pairs_Å": {"Ag–Ag": 3.77, "In–In": 3.77}, "lowest_mixture_of_other_formulas": [{"formula": "La3Ag2In4", "space_group": "C2/m", "share_of_atoms": 0.75, "formation_energy_eV_per_atom": -0.597, "structure_is_from": "Alexandria"}, {"formula": "LaAg2", "space_group": "Imma", "share_of_atoms": 0.25, "formation_energy_eV_per_atom": -0.3, "structure_is_from": "the Materials Project"}], "energy_above_that_mixture_meV_per_atom": -2}, "structure": {"cell": {"a": 4.94, "c": 3.772}, "sites": [["La", "1a", 0, 0, 0], ["Ag", "1d", "1/3", "2/3", 0.5], ["In", "1f", "2/3", "1/3", 0.5]], "relaxed_in": "r²SCAN", "before_relaxation": {"source": "a calculated one from the Alexandria database", "space_group": "P-6m2", "cell": {"a": 5.022, "c": 3.618}, "sites": [["La", "1a", 0, 0, 0], ["Ag", "1d", "1/3", "2/3", 0.5], ["In", "1f", "2/3", "1/3", 0.5]]}}, "notes_on_the_results": {"notes": ["The crystal lies 21 meV per atom above another structure of this formula, one from Alexandria in space group Imm2. That structure has a formation energy of −0.546 eV per atom and 26.4 Å³ per atom, and is listed with 6 atoms in its primitive cell. On its own mesh of k-points, that structure's gap is zero in r²SCAN.", "The magnetic order is undecided, since the lowest states are too close to rank with confidence. DFT often gives a metal weak moments that the real one lacks, so this one's may not be real."]}, "run_times": {"relaxation_and_ground_state": ["The learned potential PET-MAD, first guess at the structure, which DFT may not use (3 atoms): 20 s on 4 vCPUs (Intel Xeon).", "r²SCAN single point, 9 runs: from 5 s (3 atoms, 490 k-points, light settings) to 72 s (6 atoms, 240 k-points, spin-polarised, light settings) on 4 vCPUs (AMD EPYC), summing to 2.8 min.", "r²SCAN relaxation (3 atoms, 640 k-points, 5 steps): 12 s on 4 vCPUs (AMD EPYC).", "r²SCAN relaxation, 2 runs (3 atoms, 3,528 k-points, 5 steps): 11 s and 24 s (spin-polarised) on 16 vCPUs.", "r²SCAN single point with band energies (3 atoms, 3,528 k-points, bands at 213 k-points, spin-polarised): 45 s on 4 vCPUs (AMD EPYC).", "Together these used 26 vCPU-minutes."]}}